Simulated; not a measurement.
{"formula": "SrCaAs2", "space_group": "P-62m", "property": "dielectric response", "method": {"name": "r²SCAN perturbation theory for the field, and r²SCAN+rVV10 finite displacements for the vibrations, at 0 K", "program": "dft", "known_error": "In our tests against measurements, in r²SCAN, electronic permittivities were typically 5% off (81 crystals)."}, "notes": ["HSE06, or a U, can also open a gap in a crystal that is really a metal, and an insulator's response then doesn't apply to it."], "caution": "The crystal's structure or ground state is in some doubt; see the notes after the results.", "structure": {"cell": {"a": 8.085, "c": 6.009}, "sites": [["Sr", "3f", 0.3139, 0, 0], ["Ca", "3g", 0.6505, 0, 0.5], ["As", "2e", 0, 0, 0.2965], ["As", "4h", "1/3", "2/3", 0.2203]], "relaxed_in": "r²SCAN+rVV10", "starting_structure": "a calculated one from the Open Quantum Materials Database"}, "values": {"static_permittivity": null, "electronic_permittivity": null, "ionic_permittivity": null, "refractive_index": null, "principal_refractive_indices": null, "birefringence": null, "reflectance_below_the_gap": null, "electronic_polarisability_Å3_per_formula_unit": null, "static_permittivity_tensor": null, "electronic_permittivity_tensor": null, "born_charges_e": null, "infrared_active_frequencies_cm-1": null, "permittivity_that_each_adds": null, "other_optical_frequencies_cm-1": null, "highest_polar_longitudinal_frequency_cm-1": null}, "ground_state": {"method": "r²SCAN+rVV10", "program": "dft", "energy_above_hull_meV_per_atom": 40, "magnetic_order": "none"}, "notes_on_the_results": {"notes": ["No permittivity is given. In r²SCAN+rVV10 the crystal has no gap, so it screens a steady field completely.", "The crystal has no gap in r²SCAN+rVV10, and a separate run found one of 0.35 eV in HSE06.", "The remaining notes are on the crystal's structure and ground state.", "The crystal lies 40 meV per atom above another structure of this formula, one from our own calculations in space group P6_3/mmc.", "The ground state's bands, in r²SCAN+rVV10, touch or overlap only slightly, and that functional can close a real gap."]}}